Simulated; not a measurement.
{"formula": "Au10Zn2Bi", "space_group": "Fmmm", "property": "optical response and colour of a metal", "method": {"name": "r²SCAN", "program": "dft", "known_error": "In our tests on 21 metals, its reflectance near 633 nm missed the measured one by 4 percentage points in the median, but by 19 to 28 in copper, TiN and AuAl₂, and in an earlier test by 38 in VN."}, "notes": ["The spectrum is that of independent particles, without local fields or spin–orbit coupling. The free electrons' damping isn't calculated, but taken as 0.1 eV. The transitions between bands are smeared by 0.1 eV, and their lifetimes, which would smooth peaks and dips, are left out.", "A reflectance is a flat surface's at normal incidence, and the colour is that of its mirror reflection in daylight. They and ε are means over polarisations. The film is free-standing and has that mean ε, and the sunlight is AM1.5G. The sphere is far smaller than the wavelength, and a value for a range is a mean over photon energy.", "r²SCAN puts the filled d bands of Au too high, so any transitions from them begin too low, in a true metal by some tenths of an eV.", "The lowest plasmon is taken as the first energy at which ε₁ rises through zero with an ε₂ under 2, or under 5 if that zero is sharp."], "structure": {"cell": {"a": 5.611, "b": 12.748, "c": 13.426}, "sites": [["Au", "8d", 0.25, 0, 0.25], ["Au", "16m", 0, 0.1122, 0.3958], ["Au", "16m", 0, 0.176, 0.1635], ["Zn", "8e", 0.25, 0.25, 0], ["Bi", "4a", 0, 0, 0]], "relaxed_in": "r²SCAN", "starting_structure": "a calculated one from the Alexandria database"}, "values": {"unscreened_plasma_energy_of_free_electrons_eV": 5.22, "least_unscreened_plasma_energy_over_polarisations_eV": 4.55, "polarisation_of_plasmon_and_onset": "along b", "lowest_plasmon_eV": null, "interband_onset_eV": null, "reflectance_percent": {"450 nm": 56, "550 nm": 59, "633 nm": 63, "650 nm": 65}, "permittivity_at_633_nm": {"ε1": -8.8, "ε2": 15}, "interband_ε2": {"0.5 eV": 96, "0.75 eV": 79, "1 eV": 46, "1.25 eV": 30, "1.5 eV": 21, "2 eV": 15, "3 eV": 13, "5 eV": 4.8}, "plasmonic_quality_−ε1/ε2_at_633_nm": 0.58, "colour_CIELAB": {"L*": 81, "a*": 2, "b*": 3, "C*": 4}, "sunlight_absorbed_by_an_opaque_piece_percent": 30, "daylight_through_a_10_nm_film_percent": 28, "width_of_hyperbolic_range_eV": 0.0, "absorption_of_a_small_sphere_in_water_um2_per_um3": {"400 to 700 nm": 18, "700 to 1350 nm": 3.7}, "mean_interband_ε2_from_800_to_2500_nm": 51}, "ground_state": {"method": "r²SCAN", "program": "dft", "energy_above_hull_meV_per_atom": 68, "magnetic_order": "none"}, "notes_on_the_results": {"notes": ["The free electrons' plasma energy is 5.22 eV (4.6 along a, 6.0 along b and 5.0 along c). The plasmon is given for light polarised along b, where the crystal conducts best. That polarisation's ε₁ first rises through zero at 9.59 eV, but with an ε₂ of 2.2 that is too damped to count as a plasmon. With such a loss a zero counts only if its width is under a fifth of its energy, and this one's width is 5.78 eV. That polarisation has no plasmon up to 21 eV.", "For light polarised along b, the ε₂ of the transitions between bands is already over 1 at 0.3 eV, the lowest energy that is looked at, so no onset is given.", "At 633 nm, by axis, ε is −6.1 + 15i along a, −13 + 14i along b and −7.9 + 17i along c. Depending on the polarisation, it reflects 58% along a, 70% along b and 62% along c, a contrast of 11 points by the unrounded values.", "The absorption of a small sphere of it in water has no strong, clear peak between 0.5 and 5 eV, but rises to 91 μm² per μm³ by 5 eV. The sphere's plasmon needs ε₁ near −3.5 and a small ε₂."]}, "run_times": {"this_property": ["r²SCAN single point with independent-particle optics (13 atoms, 256 k-points, 128-point k-mesh for the optics, 186 bands, k·p interpolation between the k-points): 3.9 min on 4 vCPUs (Intel Xeon)."]}}